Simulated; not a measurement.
{"formula": "Sc4RuRh2Sn", "space_group": "R-3m", "property": "Mössbauer parameters", "of": {"nucleus": "119Sn"}, "method": {"name": "r²SCAN", "program": "dft", "known_error": "In our tests its isomer shifts missed 27 measured ones by 0.12 mm/s on average, and its splittings were typically a quarter off, and too large for tin(II)."}, "notes": ["The parameters are for atoms at rest. Velocities are for the γ ray of 23.87 keV. The splitting has the sign of eQVzz, for the excited level's tabulated quadrupole moment Q of −132 mb (Stone, IAEA, INDC(NDS)-0833, 2021).", "The isomer shift is against CaSnO₃ or SnO₂, from the density at the nucleus by a straight line that is fitted to the measured shifts of 27 sites. How well it ranks similar crystals hasn't been tested.", "Spin–orbit coupling is left out, which can move the gradients at and beside Sn. In our tests it moved some heavy elements' by next to nothing, and Bi's in Bi₂Se₃ by over half."], "values": {"sites": {"Sn": {"isomer_shift_mm_per_s": 1.89, "quadrupole_splitting_mm_per_s": -0.17, "Vzz_1e21_V_per_m2": 2.02, "asymmetry": 0, "Vzz_axis": "along c (towards a neighbouring Sc)"}}}, "structure": {"cell": {"a": 4.63, "c": 23.173}, "sites": [["Sc", "6c", 0, 0, 0.1155], ["Sc", "6c", 0, 0, 0.3693], ["Ru", "3a", 0, 0, 0], ["Rh", "6c", 0, 0, 0.2518], ["Sn", "3b", 0, 0, 0.5]], "relaxed_in": "r²SCAN", "starting_structure": "a calculated one from the Alexandria database"}, "ground_state": {"method": "r²SCAN", "program": "dft", "energy_above_hull_meV_per_atom": 78, "magnetic_order": "none"}, "notes_on_the_results": {"notes": ["By Löwdin's projections, Sn's valence shell holds 1.42 s and 3.35 p electrons, of which the p orbital along the axis of Vzz holds 1.10 electrons, and the two across it 1.12 each on average. These counts move charge from anions to cations, so they compare only between sites with like neighbours, and to about 0.03 electron. In our tests an imbalance of under 0.2 electron followed the gradient poorly. In a few test crystals an s electron was worth about +3.6 mm/s of shift, and a p electron −0.4."]}, "run_times": {"this_property": ["r²SCAN single point with electric field gradients (8 atoms, 2,916 k-points): 12 s on 16 vCPUs (AMD EPYC).", "r²SCAN single point with electric field gradients (8 atoms, 1,372 k-points): 21 s on 4 vCPUs (AMD EPYC).", "r²SCAN single point (8 atoms, 784 k-points): 20 s on 4 vCPUs (AMD EPYC).", "Together these used 5.9 vCPU-minutes."]}}